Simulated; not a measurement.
{"formula": "SrHfS3", "space_group": "C2/m", "property": "band gap", "method": {"name": "HSE06, without phonons or spin–orbit coupling, but for the values that name the coupling", "program": "dft", "known_error": "In our tests on 150 semiconductors to which it gave 1 to 4 eV, HSE06 missed the measured gap by 0.3 eV on average, and was up to about 1 eV too narrow in ionic ones."}, "notes": ["HSE06's band edges were sought on its k-mesh, at points where the ground state's bands lie at or near their edges, and where its own levels pointed to a narrower gap. So a place that symmetry doesn't fix is usually taken from those bands, and is only rough.", "The change that spin–orbit coupling makes to the gap is from HSE06 made self-consistent with it.", "Coordinates of k are in the reciprocal axes of the conventional cell."], "caution": "The crystal's structure or ground state is in some doubt; see the notes after the results.", "structure": {"cell": {"a": 15.053, "b": 3.783, "c": 8.58, "beta": 93.17}, "sites": [["Sr", "4i", 0.1065, 0, 0.4077], ["Hf", "4i", 0.3167, 0, 0.1611], ["S", "4i", 0.1498, 0, 0.0258], ["S", "4i", 0.2487, 0, 0.6739], ["S", "4i", 0.4537, 0, 0.3218]], "relaxed_in": "r²SCAN", "starting_structure": "a calculated one from the Alexandria database"}, "values": {"band_gap_eV": 1.93, "gap_type": "indirect", "valence_top_at": "near k = (0, 0.04, 0)", "conduction_bottom_at": "zone-boundary point k = (1, 0, 0)", "least_direct_gap_eV": 2.02, "least_direct_gap_at": "zone-boundary point k = (1, 0, 0)", "band_gap_with_spin_orbit_eV": 1.92, "least_direct_gap_with_spin_orbit_eV": 2.01}, "ground_state": {"method": "r²SCAN", "program": "dft", "energy_above_hull_meV_per_atom": 60, "band_gap_eV": 1.42, "band_gap_with_spin_orbit_eV": 1.42, "magnetic_order": "none"}, "notes_on_the_results": {"notes": ["The remaining notes are on the crystal's structure and ground state.", "The crystal lies 60 meV per atom above another structure of this formula, one from OQMD in space group Pnma."]}, "run_times": {"this_property": ["HSE06 single point with band energies, 2 runs (10 atoms, bands at 2 k-points): 13 s (25 k-points) and 25 s (80 k-points) on 16 vCPUs (AMD EPYC).", "HSE06+SOC single point with band energies (10 atoms, 25 k-points, bands at 2 k-points): 66 s on 16 vCPUs (AMD EPYC).", "Together these used 28 vCPU-minutes."]}}